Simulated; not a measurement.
{"formula": "La6SbAs3Se2", "space_group": "C2/m", "property": "optical response and colour of a metal", "method": {"name": "r²SCAN+rVV10", "program": "dft", "known_error": "In our tests on 21 metals, its reflectance near 633 nm missed the measured one by 4 percentage points in the median, but by 19 to 28 in copper, TiN and AuAl₂, and in an earlier test by 38 in VN."}, "notes": ["The spectrum is that of independent particles, without local fields or spin–orbit coupling. The free electrons' damping isn't calculated, but taken as 0.1 eV. The transitions between bands are smeared by 0.1 eV, and their lifetimes, which would smooth peaks and dips, are left out.", "A reflectance is a flat surface's at normal incidence, and the colour is that of its mirror reflection in daylight. They and ε are means over polarisations. The film is free-standing and has that mean ε, and the sunlight is AM1.5G. The sphere is far smaller than the wavelength, and a value for a range is a mean over photon energy.", "r²SCAN+rVV10 misplaces the f levels of La, so the transitions from or to them are unreliable.", "The lowest plasmon is taken as the first energy at which ε₁ rises through zero with an ε₂ under 2, or under 5 if that zero is sharp. The strongest peak of energy loss can lie far higher."], "values": {"unscreened_plasma_energy_of_free_electrons_eV": 3.51, "polarisation_of_plasmon_and_onset": "none, as they are those of the mean ε", "lowest_plasmon_eV": 1.16, "interband_onset_eV": null, "width_of_clear_window_above_plasmon_eV": 0.41, "reflectance_percent": {"450 nm": 30, "550 nm": 30, "633 nm": 29, "650 nm": 28}, "permittivity_at_633_nm": {"ε1": 9.0, "ε2": 4.8}, "interband_ε2": {"0.5 eV": 1.8, "0.75 eV": 0.69, "1 eV": 0.47, "1.25 eV": 0.28, "1.5 eV": 0.54, "2 eV": 4.9, "3 eV": 7.0, "5 eV": 7.7}, "colour_CIELAB": {"L*": 62, "a*": -2, "b*": 0, "C*": 2}, "sunlight_absorbed_by_an_opaque_piece_percent": 65, "daylight_through_a_10_nm_film_percent": 51, "width_of_hyperbolic_range_eV": 0.0, "absorption_of_a_small_sphere_in_water_um2_per_um3": {"400 to 700 nm": 9.3, "700 to 1350 nm": 12}, "mean_interband_ε2_from_800_to_2500_nm": 0.59}, "structure": {"cell": {"a": 7.588, "b": 13.148, "c": 7.616, "beta": 109.35}, "sites": [["La", "4i", 0.2512, 0, 0.7391], ["La", "8j", 0.2437, 0.3309, 0.7389], ["Sb", "2a", 0, 0, 0], ["As", "2d", 0, 0.5, 0.5], ["As", "4h", 0, 0.1654, 0.5], ["Se", "4g", 0, 0.3332, 0]], "relaxed_in": "r²SCAN+rVV10", "starting_structure": "a calculated one from the Alexandria database"}, "ground_state": {"method": "r²SCAN+rVV10", "program": "dft", "energy_above_hull_meV_per_atom": 8, "magnetic_order": "none"}, "notes_on_the_results": {"notes": ["With the transitions between bands, the lowest plasmon lies at 1.16 eV, where the mean ε₁ rises through zero and ε₂, with the free electrons' part, is 1.1.", "Up to 8 eV, the mean ε₂ of the transitions between bands has local peaks of 9.4 at 4.3 eV and 8.9 at 5.7 eV. It is already over 1 at 0.3 eV, the lowest energy that is looked at, so no onset is given. But it falls under 1 higher up. Counting only energies below 5 eV, it stays there longest from 0.63 eV, and that stretch ends at 1.57 eV. It stays under 1 from the plasmon up to 1.57 eV, which is a clear window of 0.41 eV.", "Between 0.5 and 5 eV, a small sphere of it in water absorbs with its most prominent peak at 1.02 eV, where its cross-section for each volume is 66 μm² per μm³ and ε is −3.4 + 1.5i for the polarisation that absorbs most. The sphere's plasmon needs ε₁ near −3.5 and a small ε₂.", "From 6.23 eV to 6.43 eV, ε₁ is negative for one polarisation and positive for another. But to count as hyperbolic it has to be larger in size than ε₂ in both, and no such range is 0.05 eV wide. Within that stretch it comes nearest at 6.29 eV, where ε is −0.24 + 8.0i perpendicular to the ab plane and 0.27 + 8.5i along a."]}, "run_times": {"this_property": ["r²SCAN+rVV10 single point with independent-particle optics (12 atoms, 192 k-points, 48-point k-mesh for the optics, 250 bands, k·p interpolation between the k-points): 1.9 min on 16 vCPUs (AMD EPYC)."]}}